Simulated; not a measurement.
{"formula": "Y2Ir3ZnGe4", "space_group": "P-4m2", "property": "relaxed structure and formation energy", "method": {"name": "r²SCAN", "program": "dft", "known_error": "On alloys and other crystals with few anions or none in our tests, it missed measured formation enthalpies by 0.05 eV per atom and volumes by 1.5% on average. Its competing phases and elements may have used any of our builds. Put on one zero, their energies agreed within 0.13 meV per atom in nine of ten, but about one magnetic run in fifty ended in another state."}, "notes": ["A learned potential took the relaxation's first steps, and DFT finished it. No distortion of lower symmetry was looked for, except any that an order of spins or orbitals brings, so the crystal may be unstable against one.", "The values with spin–orbit coupling rest on a further run, with no atom moved. All the others leave it out.", "The hull is built from a list of measured and predicted phases of these elements, in the same method. Most of those were relaxed by a learned potential and then loosely by DFT, which in a few left the potential's cell as it was.", "In our tests the cohesive energies of 22 transition metals missed by 0.4 eV per atom on average, and a compound carries its elements' errors in proportion.", "The states at the Fermi level are averaged over about 0.1 eV.", "A label such as Ir1 counts that element's sites, in the structure's order.", "The formation energy is relative to hcp Y (ferromagnetic in r²SCAN, unlike the real metal; the moments lower that metal by about 40 meV per Y atom), fcc Ir, hcp Zn and diamond Ge.", "Our list of phases has no other structure of this formula, so none was compared."], "values": {"formation_energy_eV_per_atom": -0.712, "energy_above_hull_meV_per_atom": 75, "cohesive_energy_eV_per_atom": 5.37, "band_gap_eV": 0.0, "states_at_fermi_level_per_eV_per_atom": 0.46, "unenhanced_sommerfeld_coefficient_mJ_per_K2_per_mol_of_atoms": 1.1, "density_g_per_cm3": 10.29, "volume_Å3_per_atom": 17.93, "magnetic_order": "none", "formation_energy_with_spin_orbit_eV_per_atom": -0.705, "band_gap_with_spin_orbit_eV": 0.0, "states_at_fermi_level_with_spin_orbit_per_eV_per_atom": 0.47, "dimensions_of_bonding": 3, "is_polar": false, "nearest_neighbours_Å": {"Ir–Ge": 2.4, "Zn–Ge": 2.53, "Y–Ge": 3.18}, "neighbours": {"Y": "8 Ge (4 at 3.18 and 4 at 3.27 Å), 6 Ir (4 at 3.19 and 2 at 3.36 Å) and 2 Zn at 3.36 Å", "Ir1": "4 Ge at 2.53 Å, 4 Zn at 2.95 Å and 4 Y at 3.36 Å", "Ir2": "5 Ge (1 at 2.40 and 4 at 2.46 Å) and 4 Y at 3.19 Å", "Zn": "4 Ge at 2.53 Å, 4 Ir at 2.95 Å and 4 Y at 3.36 Å", "Ge1 and Ge2": "4 Ir at 2.46 Å, 4 Ge at 2.95 Å and 4 Y at 3.27 Å [distorted cuboctahedron]", "Ge3": "3 Ir (1 at 2.40 and 2 at 2.53 Å), 2 Zn at 2.53 Å and 4 Y at 3.18 Å"}, "shortest_distances_of_other_pairs_Å": {"Ir–Ir": 3.93}, "lowest_mixture_of_other_formulas": [{"formula": "YIrGe2", "space_group": "Immm", "share_of_atoms": 0.494, "formation_energy_eV_per_atom": -0.875, "structure_is_from": "the Materials Project"}, {"formula": "Y4Ir7Ge6", "space_group": "Im-3m", "share_of_atoms": 0.326, "formation_energy_eV_per_atom": -0.942, "structure_is_by_analogy": true}, {"formula": "IrZn2Ge", "space_group": "P6_3/mmc", "share_of_atoms": 0.153, "formation_energy_eV_per_atom": -0.276, "structure_is_from": "Alexandria"}, {"formula": "Ir2Zn11", "space_group": "I-43m", "share_of_atoms": 0.028, "formation_energy_eV_per_atom": -0.225, "structure_is_from": "the Materials Project"}], "energy_above_that_mixture_meV_per_atom": 75}, "structure": {"cell": {"a": 4.177, "c": 10.274}, "sites": [["Y", "2g", 0, 0.5, 0.2556], ["Ir", "1a", 0, 0, 0], ["Ir", "2g", 0, 0.5, 0.6264], ["Zn", "1b", 0.5, 0.5, 0], ["Ge", "1c", 0.5, 0.5, 0.5], ["Ge", "1d", 0, 0, 0.5], ["Ge", "2g", 0, 0.5, 0.8603]], "relaxed_in": "r²SCAN", "before_relaxation": {"source": "a calculated one from the Alexandria database", "space_group": "P-4m2", "cell": {"a": 4.212, "c": 10.356}, "sites": [["Y", "2g", 0, 0.5, 0.2575], ["Ir", "1a", 0, 0, 0], ["Ir", "2g", 0, 0.5, 0.6268], ["Zn", "1b", 0.5, 0.5, 0], ["Ge", "1c", 0.5, 0.5, 0.5], ["Ge", "1d", 0, 0, 0.5], ["Ge", "2g", 0, 0.5, 0.8607]]}}, "notes_on_the_results": {"notes": ["No lower state came from starting with parallel or opposed spins."]}, "run_times": {"relaxation_and_ground_state": ["The learned potential PET-MAD, first guess at the structure, which DFT may not use (10 atoms): 12 s on 4 vCPUs (Intel Xeon).", "r²SCAN single point, 8 runs (10 atoms): from 10 s (200 k-points, light settings) to 24 s (196 k-points, spin-polarised, light settings) on 4 vCPUs (AMD EPYC), summing to 2.3 min.", "r²SCAN single point, 3 runs (20 atoms, spin-polarised, light settings): from 14 s (98 k-points) to 28 s (128 k-points) on 16 vCPUs, summing to 58 s.", "r²SCAN relaxation (10 atoms, 256 k-points, 6 steps): 10 s on 16 vCPUs (AMD EPYC).", "r²SCAN single point with band energies (10 atoms, 256 k-points, bands at 126 k-points): 12 s on 16 vCPUs (Intel Xeon).", "r²SCAN single point with density of states (10 atoms, 147 k-points, 1,176-point k-mesh for the density of states): 17 s on 4 vCPUs (AMD EPYC).", "r²SCAN+SOC single point with density of states (10 atoms, 147 k-points, 1,176-point k-mesh for the density of states): 30 s on 16 vCPUs (AMD EPYC).", "Together these used 40 vCPU-minutes."]}}